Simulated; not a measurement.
{"formula": "HoNi2Ge2", "space_group": "I4/mmm", "property": "surface energy and work function", "of": {"face": "(1 0 1)", "termination": "half a plane of Ho, with Ni at 0.93 Å beneath it as cut"}, "method": {"name": "r²SCAN on a slab", "program": "our DFT code", "known_error": "In our r²SCAN tests, work functions were 0.2 eV too low on average and up to 0.7 (37 faces of 16 crystals), and five elements' mean surface energies within 21% of measurement; compounds' are untested."}, "notes": ["The slab has no spin, so any moment that Ni would take up at the face is left out.", "The surface stress is rough: in our test on one face of a metal, it went from 0.8 to 1.9 N/m with the mesh and the thickness.", "The cut leaves half of one plane on each side, and a face that ends in a whole plane can have very different values.", "The cut breaks 18.9 Ho–Ge (3.11 Å), 18.9 Ho–Ni (3.15 Å), 9.5 Ni–Ge (2.33 Å) and 9.5 Ni–Ni (2.85 Å) bonds per nm², for the two new faces together.", "The slab is bare and stoichiometric. A learned potential (PET-OMat) chose its cut and starting positions, from which r²SCAN relaxed it. A reconstruction may have been missed, and no other thickness was tried.", "The remaining notes are on the crystal's structure and ground state.", "Ho is calculated as trivalent, with its 4f electrons held in the core, so their moment and levels are left out. Its PAW file is pslibrary's, regenerated with an added f projector that was set by agreement with VASP."], "values": {"surface_energy_J_per_m2": 1.6, "work_function_eV": 3.6, "tensile_surface_stress_averaged_over_directions_N_per_m": 0.8, "outer_atoms_move_out_from_slab_middle_A": {"Ho": -0.4}}, "structure": {"cell": {"a": 4.025, "c": 9.697}, "sites": [["Ho", "2a", 0, 0, 0], ["Ni", "4d", 0, 0.5, 0.25], ["Ge", "4e", 0, 0, 0.3712]], "relaxed_in": "r²SCAN", "starting_structure": "a calculated one from the Materials Project", "slab": {"atoms": 40, "thickness_A": 14.9, "surface_cell": {"a": 4.03, "b": 10.5, "gamma": 90.0}}}, "ground_state": {"method": "r²SCAN", "program": "our DFT code", "energy_above_hull_meV_per_atom": 0, "magnetic_order_without_4f_moments": "none"}, "notes_on_the_results": {"notes": ["Another cut of this face gives 1.65 J/m², as the mean of its two sides."]}, "run_times": {"this_property": ["The learned potential PET-OMat, first guess at the structure, which DFT may not use (5 atoms): 7 s on 4 vCPUs (AMD EPYC).", "The learned potential PET-OMat, screening and relaxations of candidate slabs, 3 runs (at most 112 atoms): from 41 s (1 face) to 3.2 min (13 faces) on 16 vCPUs (AMD EPYC), summing to 4.6 min.", "Our DFT code, r²SCAN relaxation in a fixed cell, 4 runs (cell with vacuum): from 17 s (15 atoms, 81 k-points, 4 steps) to 93 s (40 atoms, 36 k-points, 6 steps) on 16 vCPUs (AMD EPYC), summing to 3.6 min.", "Our DFT code, r²SCAN single point, 4 runs: from 26 s (10 atoms, 1,512 k-points) to 1.9 min (40 atoms, 84 k-points, cell with vacuum) on 16 vCPUs (AMD EPYC), summing to 5.0 min.", "Our DFT code, r²SCAN single point, 4 runs: from 14 s (5 atoms, 14×14×14 k-mesh) to 62 s (5 atoms, 2,548 k-points) on 4 vCPUs (AMD EPYC), summing to 3.1 min.", "Together these used 3.7 vCPU-hours.", "These runs were for 4 cuts of its faces together."]}}